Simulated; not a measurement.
{"formula": "Mn3Fe", "space_group": "Pmmm", "property": "orbital make-up of the electronic states", "method": {"name": "r²SCAN, with Löwdin's projections of the states", "program": "our DFT code", "known_error": "In our tests on 61 crystals, our DFT code and VASP agreed within 0.05 eV on a centre and 1 point on a share nine times in ten, but another choice of orbitals often changes a share by 10 to 60% of itself, and typically moves a centre by 0.1 eV, or by 0.3 for an early metal's d and 0.7 for a metal's p."}, "notes": ["Our DFT code projects the states on free atoms' orbitals, made orthogonal by Löwdin's method, and our own script averages over energy, so counts and shares are approximate.", "A shell's centre is the mean energy of the middle 80% of its filled states, over all its element's atoms, and its marks are the means around their 10% and 90% points. Its count includes its share of the bonds, so a formally empty shell has one too.", "Energies are from the Fermi level, and states are counted down to −12 eV. A shell may have gaps between its marks, so its centre is a mean and needn't be a level. Weight in a distant band can pull a mark far out, and the centre too.", "Densities of states are of both spins, and are converged to about 5%, except beside narrow peaks and in dips. Those at the Fermi level are averaged over about 0.1 eV, so beside a steep edge they take in its tail.", "The rest of the states lies in shells that aren't named, such as most elements' outer s, or in no orbital, as between the atoms. Most metals' empty p shells aren't projected on, so their neighbours' counts and shares take in part of that weight.", "The remaining notes are on the crystal's structure and ground state.", "r²SCAN puts the magnetic metals Cr, Fe and Co too low in energy beside many of their compounds, so one that has been made can seem unstable, most of all where that element is among its competing phases.", "r²SCAN can give a metal moments that are too large, or that the real one lacks, and can choose the wrong order.", "r²SCAN's large moments on Mn made several metals' volumes over 5% too large in our tests."], "caution": "The crystal's structure or ground state is in some doubt; see the notes after the results.", "structure": {"cell": {"a": 2.854, "b": 3.25, "c": 5.704}, "sites": [["Mn", "1a", 0, 0, 0], ["Mn", "2t", 0.5, 0.5, 0.2575], ["Fe", "1c", 0, 0, 0.5]], "relaxed_in": "r²SCAN", "starting_structure": "a calculated one from the Materials Project"}, "values": {"filled_shells": {"Mn 3d": {"electrons_per_atom": 5.7, "centre_eV": -2.93, "lower_mark_eV": -4.5, "upper_mark_eV": -1.0}, "Fe 3d": {"electrons_per_atom": 6.8, "centre_eV": -2.16, "lower_mark_eV": -4.2, "upper_mark_eV": -0.6}}, "states_at_the_fermi_level_per_eV_per_atom": 0.66, "mean_states_per_eV_per_atom_in_ranges_from_the_fermi_level": {"−1.5 to 0 eV": 1.06, "−0.3 to 0 eV": 0.66, "0 to 0.3 eV": 0.73, "0 to 1.5 eV": 0.93}, "shares_at_the_fermi_level_percent": {"Mn 3d": 50, "Fe 3d": 27, "the rest": 23}, "states_at_the_fermi_level_per_eV_per_atom_of_its_element": {"Mn 3d": 0.44, "Fe 3d": 0.71}}, "ground_state": {"method": "r²SCAN", "program": "our DFT code", "energy_above_hull_meV_per_atom": 40, "magnetic_order": "ferrimagnetic"}, "notes_on_the_results": {"notes": ["Within 1.5 eV of the Fermi level the density of states, per eV and atom and averaged over about 0.1 eV, is highest (1.48) at the lower end of that range. Within 1.5 eV of the Fermi level it is lowest (0.64) at −0.05 eV.", "The remaining notes are on the crystal's structure and ground state.", "The crystal's relaxation moved far from the starting structure."]}, "run_times": {"this_property": ["Our DFT code, r²SCAN single point with density of states (4 atoms, 792 k-points, 5,520-point k-mesh for the density of states, spin-polarised): 26 s on 16 vCPUs (AMD EPYC)."]}}